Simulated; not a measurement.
{"formula": "Ba2NdSbO6", "space_group": "Fm-3m", "property": "lattice thermal conductivity", "of": {"temperature_K": 300}, "method": {"name": "harmonic phonons by finite displacements in r²SCAN", "program": "Our DFT code for the forces and phonopy 4.13 for the interpolation, with our own scripts for the force constants and sums", "known_error": "In our tests of r²SCAN, 11 of 136 crystals with a measured structure had an imaginary mode, and in 7 crystals whose lowest mode was at 20i to 73i cm⁻¹, VASP's lay within 9 cm⁻¹ of it."}, "notes": ["Our tests of these vibrations against measurement had no crystal with a partly filled 4f shell in the core.", "The values leave out spin–orbit coupling.", "The remaining notes are on the crystal's structure and ground state.", "Nd is calculated as trivalent, with its 4f electrons held in the core, so their moment and levels are left out. Its PAW file is pslibrary's, regenerated with an added f projector that was set by agreement with VASP.", "The gap in r²SCAN is usually too narrow, but the 4f levels that are left out, above all Pr's and Tb's, can really lie inside a wide gap, and make the real one narrower still.", "The ground state's values with spin–orbit coupling are our DFT code's without it, plus the changes that VASP finds in r²SCAN, since our DFT code can't add it with our PAW files that hold 4f electrons in the core."], "caution": "Some of these results are doubtful; see the notes after them.", "structure": {"cell": {"a": 8.6}, "sites": [["Ba", "8c", 0.25, 0.25, 0.25], ["Nd", "4a", 0, 0, 0], ["Sb", "4b", 0.5, 0.5, 0.5], ["O", "24e", 0.2688, 0, 0]], "relaxed_in": "r²SCAN", "starting_structure": "a calculated one from the Materials Project"}, "values": {"conductivity_W_per_m_K": null}, "ground_state": {"method": "r²SCAN", "program": "our DFT code", "energy_above_hull_meV_per_atom": 5, "magnetic_order_without_4f_moments": "none"}, "notes_on_the_results": {"notes": ["No conductivity was calculated, since the Boltzmann equation needs every phonon to be real.", "There are imaginary modes at 4 of the 8 wavevectors that were calculated. The lowest calculated mode is 96i cm⁻¹ at Γ. It has 100% of its kinetic energy on O. O moves furthest. So the crystal would distort at 0 K, unless zero-point motion prevents it. Heat can make such a structure stable, which harmonic phonons can't show.", "The remaining notes are on the crystal's structure and ground state.", "The crystal lies 5 meV per atom above another structure of this formula, one from the Materials Project in space group R-3."]}, "run_times": {"this_property": ["Our DFT code, r²SCAN single point, 13 runs: from 11 s (10 atoms, 4×4×4 k-mesh) to 53 s (20 atoms, 32 k-points) on 4 vCPUs (Intel Xeon), summing to 6.9 min.", "Our DFT code, r²SCAN single point, 25 runs (40 atoms, 16 k-points): 21 to 72 s each on 16 vCPUs (Intel Xeon), summing to 14 min.", "Our DFT code, r²SCAN DFPT permittivity and Born charges with their ground state (10 atoms, 4×4×4 k-mesh, 4×4×4 k-mesh for the field's response in a reduced basis, 8×8×8 k-mesh for the sum of the electric susceptibility): 2.3 min on 4 vCPUs (Intel Xeon).", "phonopy, phonon spectrum and thermal properties from given force constants (10 atoms): 3 s on 4 vCPUs (Intel Xeon).", "phonopy, phonon density of states from given force constants (10 atoms): 3 s on 4 vCPUs (Intel Xeon).", "Together these used 4.4 vCPU-hours."]}}